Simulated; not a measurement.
{"material": "amorphous Ti₀.₇Sn₀.₃O₂ on 4H-SiC", "family": "amorphous insulators on GaN and silicon carbide", "design": {"channel": "4H-SiC", "host": "Ti", "guest": "Sn", "share": 0.3, "nitrogen": 0}, "what": "one periodic stack of amorphous Ti₀.₇Sn₀.₃O₂ and 4H-SiC(0001), with two interfaces", "formula": "Sn10Ti23C120H24O78Si120", "method": "Quenched from the melt with the learned potential PET-MAD, and partly relaxed in r²SCAN with the channel's inner planes held. The barriers use this stack's line-up, HSE06 edges for the channel, and dielectric-dependent PBE0 edges for the vibrating glass. The channel is two mirrored halves, whose backs are capped with hydrogen and face each other across a gap.", "check_against_measurements": {"summary": "Barriers for holes were compared with 18 photoemission values from three groups, mostly of simple oxides on GaN. A change of insulator within one group's values was 0.63 eV off, against 1.03 eV for predicting no change, but among the metal oxides alone it was hardly better than predicting no change. Barriers for electrons failed the same check (1.6 eV off, no better than no change), and oxynitrides, the interface's own dipole and the other properties are unchecked.", "properties": {"barrier for holes": {"bar": "missed, with an error in a change of 0.63 eV, where 0.5 was allowed and predicting no change gives 1.03", "least_change_taken_as_resolved": "0.65 eV"}}, "failed": {"barrier for electrons": "an error in a change of 1.63 eV, against a bar of 0.50 and 1.60 for predicting no change"}}, "known_limit": "Against 12 measured cases on GaN and SiC, ten of this method's conduction edges were within about 0.8 eV, as often high as low. MgO's was about 3 eV too low, and that of an oxide of Al and Ti 1.5 eV too high. So a change in the barrier for electrons between insulators was no better than predicting none.", "caveats": ["By our own rule, a cell is partly crystallised if its cations' strongest Bragg peak is over half a perfect crystal's. Glassy ones have 0.15 to 0.4 of it, and some lie between.", "The hybrid's gaps of these glasses can miss those of real films by about 2 eV either way. Silica's is 9.9 eV against a measured 8.9 (Afanas'ev and Stesmans, 2000), and MgO's barriers on GaN are 2.3 eV for holes and 0.1 for electrons, against a measured 1.2 and 2.8 (Supardan and colleagues, 2019)."], "quench_ps": 14.1, "partly_crystallised": false, "strongest_bragg_peak_of_the_cations": 0.282, "barriers_ev": {"electrons": 0.168, "holes": 1.47}, "r2scan_gap_at_one_k_point_ev": 0.041, "largest_force_left_ev_angstrom": 0.104, "structure_from_learned_potential": {"lattice_angstrom": [[9.228, 5.328, 0.0], [-9.228, 5.328, 0.0], [0.0, 0.0, 45.001]], "sites_fractional": [["Si", 0.998, 0.4999, 0.6079], ["Si", 0.1642, 0.8346, 0.6103], ["Si", 0.0037, 0.0104, 0.6117], ["Si", 0.1672, 0.3362, 0.6083], ["Si", 0.3313, 0.668, 0.6086], ["Si", 0.3336, 0.1678, 0.6085], ["Si", 0.501, 0.4996, 0.6099], ["Si", 0.6596, 0.8354, 0.6109], ["Si", 0.4967, 0.0007, 0.6088], ["Si", 0.6675, 0.3342, 0.6078], ["Si", 0.833, 0.6687, 0.6102], ["Si", 0.8296, 0.1667, 0.6095], ["C", 0.1641, 0.6678, 0.5949], ["C", 0.33, 0.9992, 0.5948], ["C", 0.1683, 0.1705, 0.5946], ["C", 0.3353, 0.5025, 0.5951], ["C", 0.4966, 0.8347, 0.5944], ["C", 0.501, 0.3347, 0.5946], ["C", 0.6663, 0.6696, 0.5965], ["C", 0.8315, 0.0004, 0.5966], ["C", 0.6645, 0.1668, 0.5945], ["C", 0.8329, 0.5027, 0.5943], ["C", 0.9987, 0.8377, 0.5967], ["C", 0.998, 0.3331, 0.5947], ["Si", 0.1663, 0.6672, 0.5532], ["Si", 0.3324, 0.9994, 0.5532], ["Si", 0.1667, 0.167, 0.5532], ["Si", 0.334, 0.5004, 0.5533], ["Si", 0.4995, 0.8335, 0.5531], ["Si", 0.5001, 0.3336, 0.5531], ["Si", 0.6667, 0.6675, 0.554], ["Si", 0.833, 0.9997, 0.5541], ["Si", 0.6662, 0.1664, 0.553], ["Si", 0.8333, 0.5008, 0.5529], ["Si", 0.9996, 0.8344, 0.5541], ["Si", 0.9994, 0.3329, 0.5531], ["C", 0.1667, 0.5, 0.5392], ["C", 0.3333, 0.8333, 0.5392], ["C", 0.1667, 1.0, 0.5392], ["C", 0.3333, 0.3333, 0.5392], ["C", 0.5, 0.6667, 0.5392], ["C", 0.5, 0.1667, 0.5392], ["C", 0.6667, 0.5, 0.5392], ["C", 0.8333, 0.8333, 0.5392], ["C", 0.6667, 1.0, 0.5392], ["C", 0.8333, 0.3333, 0.5392], ["C", 0.0, 0.6667, 0.5392], ["C", 0.0, 0.1667, 0.5392], ["Si", 0.1667, 0.5, 0.4971], ["Si", 0.3333, 0.8333, 0.4971], ["Si", 0.1667, 1.0, 0.4971], ["Si", 0.3333, 0.3333, 0.4971], ["Si", 0.5, 0.6667, 0.4971], ["Si", 0.5, 0.1667, 0.4971], ["Si", 0.6667, 0.5, 0.4971], ["Si", 0.8333, 0.8333, 0.4971], ["Si", 0.6667, 1.0, 0.4971], ["Si", 0.8333, 0.3333, 0.4971], ["Si", 0.0, 0.6667, 0.4971], ["Si", 0.0, 0.1667, 0.4971], ["C", 0.1667, 0.6667, 0.4831], ["C", 0.3333, 0.0, 0.4831], ["C", 0.1667, 0.1667, 0.4831], ["C", 0.3333, 0.5, 0.4831], ["C", 0.5, 0.8333, 0.4831], ["C", 0.5, 0.3333, 0.4831], ["C", 0.6667, 0.6667, 0.4831], ["C", 0.8333, 0.0, 0.4831], ["C", 0.6667, 0.1667, 0.4831], ["C", 0.8333, 0.5, 0.4831], ["C", 0.0, 0.8333, 0.4831], ["C", 0.0, 0.3333, 0.4831], ["Si", 0.1667, 0.6667, 0.4411], ["Si", 0.3333, 0.0, 0.4411], ["Si", 0.1667, 0.1667, 0.4411], ["Si", 0.3333, 0.5, 0.4411], ["Si", 0.5, 0.8333, 0.4411], ["Si", 0.5, 0.3333, 0.4411], ["Si", 0.6667, 0.6667, 0.4411], ["Si", 0.8333, 0.0, 0.4411], ["Si", 0.6667, 0.1667, 0.4411], ["Si", 0.8333, 0.5, 0.4411], ["Si", 0.0, 0.8333, 0.4411], ["Si", 0.0, 0.3333, 0.4411], ["C", 1.0, 0.5, 0.4272], ["C", 0.1667, 0.8333, 0.4272], ["C", 0.0, 0.0, 0.4272], ["C", 0.1667, 0.3333, 0.4272], ["C", 0.3333, 0.6667, 0.4272], ["C", 0.3333, 0.1667, 0.4272], ["C", 0.5, 0.5, 0.4272], ["C", 0.6667, 0.8333, 0.4272], ["C", 0.5, 1.0, 0.4272], ["C", 0.6667, 0.3333, 0.4272], ["C", 0.8333, 0.6667, 0.4272], ["C", 0.8333, 0.1667, 0.4272], ["Si", 1.0, 0.5, 0.3852], ["Si", 0.1667, 0.8333, 0.3852], ["Si", 0.0, 0.0, 0.3852], ["Si", 0.1667, 0.3333, 0.3852], ["Si", 0.3333, 0.6667, 0.3852], ["Si", 0.3333, 0.1667, 0.3852], ["Si", 0.5, 0.5, 0.3852], ["Si", 0.6667, 0.8333, 0.3852], ["Si", 0.5, 1.0, 0.3852], ["Si", 0.6667, 0.3333, 0.3852], ["Si", 0.8333, 0.6667, 0.3852], ["Si", 0.8333, 0.1667, 0.3852], ["C", 0.1667, 0.6667, 0.3712], ["C", 0.3333, 0.0, 0.3712], ["C", 0.1667, 0.1667, 0.3712], ["C", 0.3333, 0.5, 0.3712], ["C", 0.5, 0.8333, 0.3712], ["C", 0.5, 0.3333, 0.3712], ["C", 0.6667, 0.6667, 0.3712], ["C", 0.8333, 0.0, 0.3712], ["C", 0.6667, 0.1667, 0.3712], ["C", 0.8333, 0.5, 0.3712], ["C", 0.0, 0.8333, 0.3712], ["C", 0.0, 0.3333, 0.3712], ["H", 0.1667, 0.6667, 0.3474], ["H", 0.3333, 0.0, 0.3474], ["H", 0.1667, 0.1667, 0.3474], ["H", 0.3333, 0.5, 0.3474], ["H", 0.5, 0.8333, 0.3474], ["H", 0.5, 0.3333, 0.3474], ["H", 0.6667, 0.6667, 0.3474], ["H", 0.8333, 0.0, 0.3474], ["H", 0.6667, 0.1667, 0.3474], ["H", 0.8333, 0.5, 0.3474], ["H", 0.0, 0.8333, 0.3474], ["H", 0.0, 0.3333, 0.3474], ["Si", 0.9981, 0.4992, 0.9987], ["Si", 0.1662, 0.8322, 0.9994], ["Si", 0.0016, 0.0028, 0.9982], ["Si", 0.1654, 0.331, 0.9988], ["Si", 0.3332, 0.6669, 0.9995], ["Si", 0.3311, 0.1688, 0.9989], ["Si", 0.5026, 0.5001, 0.9991], ["Si", 0.668, 0.8321, 0.9994], ["Si", 0.4958, 0.0001, 0.002], ["Si", 0.6624, 0.3291, 0.9993], ["Si", 0.834, 0.6642, 0.0009], ["Si", 0.8243, 0.1644, 0.9978], ["C", 0.1655, 0.6651, 0.0139], ["C", 0.329, 0.0003, 0.0144], ["C", 0.1655, 0.1661, 0.0143], ["C", 0.3343, 0.5005, 0.013], ["C", 0.5005, 0.8332, 0.014], ["C", 0.4986, 0.333, 0.0139], ["C", 0.6673, 0.666, 0.0144], ["C", 0.8331, 0.0011, 0.0128], ["C", 0.6628, 0.1656, 0.015], ["C", 0.8311, 0.4962, 0.014], ["C", 0.0001, 0.8339, 0.0134], ["C", 0.9964, 0.3313, 0.0125], ["Si", 0.1663, 0.6661, 0.0555], ["Si", 0.3321, 0.0003, 0.0558], ["Si", 0.1664, 0.1664, 0.0555], ["Si", 0.3335, 0.5, 0.0551], ["Si", 0.5003, 0.8332, 0.0557], ["Si", 0.4996, 0.3332, 0.0555], ["Si", 0.6667, 0.6665, 0.0558], ["Si", 0.8337, 0.0007, 0.055], ["Si", 0.6664, 0.1668, 0.056], ["Si", 0.8328, 0.4989, 0.0556], ["Si", 0.0004, 0.834, 0.0554], ["Si", 0.9991, 0.3326, 0.0548], ["C", 0.1667, 0.5, 0.0698], ["C", 0.3333, 0.8333, 0.0698], ["C", 0.1667, 1.0, 0.0698], ["C", 0.3333, 0.3333, 0.0698], ["C", 0.5, 0.6667, 0.0698], ["C", 0.5, 0.1667, 0.0698], ["C", 0.6667, 0.5, 0.0698], ["C", 0.8333, 0.8333, 0.0698], ["C", 0.6667, 1.0, 0.0698], ["C", 0.8333, 0.3333, 0.0698], ["C", 0.0, 0.6667, 0.0698], ["C", 0.0, 0.1667, 0.0698], ["Si", 0.1667, 0.5, 0.1119], ["Si", 0.3333, 0.8333, 0.1119], ["Si", 0.1667, 1.0, 0.1119], ["Si", 0.3333, 0.3333, 0.1119], ["Si", 0.5, 0.6667, 0.1119], ["Si", 0.5, 0.1667, 0.1119], ["Si", 0.6667, 0.5, 0.1119], ["Si", 0.8333, 0.8333, 0.1119], ["Si", 0.6667, 1.0, 0.1119], ["Si", 0.8333, 0.3333, 0.1119], ["Si", 0.0, 0.6667, 0.1119], ["Si", 0.0, 0.1667, 0.1119], ["C", 0.1667, 0.6667, 0.1259], ["C", 0.3333, 0.0, 0.1259], ["C", 0.1667, 0.1667, 0.1259], ["C", 0.3333, 0.5, 0.1259], ["C", 0.5, 0.8333, 0.1259], ["C", 0.5, 0.3333, 0.1259], ["C", 0.6667, 0.6667, 0.1259], ["C", 0.8333, 0.0, 0.1259], ["C", 0.6667, 0.1667, 0.1259], ["C", 0.8333, 0.5, 0.1259], ["C", 0.0, 0.8333, 0.1259], ["C", 0.0, 0.3333, 0.1259], ["Si", 0.1667, 0.6667, 0.1679], ["Si", 0.3333, 0.0, 0.1679], ["Si", 0.1667, 0.1667, 0.1679], ["Si", 0.3333, 0.5, 0.1679], ["Si", 0.5, 0.8333, 0.1679], ["Si", 0.5, 0.3333, 0.1679], ["Si", 0.6667, 0.6667, 0.1679], ["Si", 0.8333, 0.0, 0.1679], ["Si", 0.6667, 0.1667, 0.1679], ["Si", 0.8333, 0.5, 0.1679], ["Si", 0.0, 0.8333, 0.1679], ["Si", 0.0, 0.3333, 0.1679], ["C", 1.0, 0.5, 0.1817], ["C", 0.1667, 0.8333, 0.1817], ["C", 0.0, 0.0, 0.1817], ["C", 0.1667, 0.3333, 0.1817], ["C", 0.3333, 0.6667, 0.1817], ["C", 0.3333, 0.1667, 0.1817], ["C", 0.5, 0.5, 0.1817], ["C", 0.6667, 0.8333, 0.1817], ["C", 0.5, 1.0, 0.1817], ["C", 0.6667, 0.3333, 0.1817], ["C", 0.8333, 0.6667, 0.1817], ["C", 0.8333, 0.1667, 0.1817], ["Si", 1.0, 0.5, 0.2238], ["Si", 0.1667, 0.8333, 0.2238], ["Si", 0.0, 0.0, 0.2238], ["Si", 0.1667, 0.3333, 0.2238], ["Si", 0.3333, 0.6667, 0.2238], ["Si", 0.3333, 0.1667, 0.2238], ["Si", 0.5, 0.5, 0.2238], ["Si", 0.6667, 0.8333, 0.2238], ["Si", 0.5, 1.0, 0.2238], ["Si", 0.6667, 0.3333, 0.2238], ["Si", 0.8333, 0.6667, 0.2238], ["Si", 0.8333, 0.1667, 0.2238], ["C", 0.1667, 0.6667, 0.2378], ["C", 0.3333, 0.0, 0.2378], ["C", 0.1667, 0.1667, 0.2378], ["C", 0.3333, 0.5, 0.2378], ["C", 0.5, 0.8333, 0.2378], ["C", 0.5, 0.3333, 0.2378], ["C", 0.6667, 0.6667, 0.2378], ["C", 0.8333, 0.0, 0.2378], ["C", 0.6667, 0.1667, 0.2378], ["C", 0.8333, 0.5, 0.2378], ["C", 0.0, 0.8333, 0.2378], ["C", 0.0, 0.3333, 0.2378], ["H", 0.1667, 0.6667, 0.2616], ["H", 0.3333, 0.0, 0.2616], ["H", 0.1667, 0.1667, 0.2616], ["H", 0.3333, 0.5, 0.2616], ["H", 0.5, 0.8333, 0.2616], ["H", 0.5, 0.3333, 0.2616], ["H", 0.6667, 0.6667, 0.2616], ["H", 0.8333, 0.0, 0.2616], ["H", 0.6667, 0.1667, 0.2616], ["H", 0.8333, 0.5, 0.2616], ["H", 0.0, 0.8333, 0.2616], ["H", 0.0, 0.3333, 0.2616], ["O", 0.038, 0.2516, 0.9125], ["Ti", 0.9776, 0.0002, 0.8664], ["O", 0.818, 0.1676, 0.6454], ["O", 0.5051, 0.9194, 0.9175], ["Ti", 0.337, 0.865, 0.7651], ["O", 0.0177, 0.1058, 0.713], ["O", 0.6445, 0.3102, 0.9632], ["O", 0.2673, 0.3626, 0.6939], ["O", 0.4043, 0.6373, 0.6919], ["O", 0.3332, 0.3068, 0.9133], ["O", 0.0469, 0.1222, 0.8309], ["Ti", 0.6008, 0.6242, 0.8135], ["O", 0.1952, 0.8792, 0.75], ["O", 0.6246, 0.5108, 0.9101], ["O", 0.3422, 0.1654, 0.6443], ["Ti", 0.7598, 0.6391, 0.8755], ["O", 0.8329, 0.6544, 0.6469], ["O", 0.7247, 0.1435, 0.904], ["O", 0.5068, 0.4907, 0.646], ["Ti", 0.979, 0.2252, 0.8137], ["O", 0.9747, 0.7955, 0.7049], ["O", 0.6784, 0.7896, 0.9017], ["O", 0.6562, 0.9695, 0.766], ["Sn", 0.9956, 0.6234, 0.9298], ["O", 0.0231, 0.3243, 0.6893], ["O", 0.2331, 0.7043, 0.7912], ["Sn", 0.0135, 0.6781, 0.6743], ["Ti", 0.3722, 0.7716, 0.8293], ["O", 0.5176, 0.8608, 0.8571], ["O", 0.9352, 0.1376, 0.7724], ["Ti", 0.489, 0.8324, 0.6733], ["O", 0.7707, 0.1374, 0.8165], ["Ti", 0.8147, 0.479, 0.7841], ["Ti", 0.2352, 0.545, 0.7727], ["O", 0.829, 0.4897, 0.6908], ["Sn", 0.1494, 0.1712, 0.9348], ["O", 0.1741, 0.8249, 0.9633], ["O", 0.9305, 0.881, 0.7553], ["O", 0.8162, 0.5295, 0.8581], ["Ti", 0.64, 0.9298, 0.8891], ["O", 0.3379, 0.6826, 0.9634], ["Ti", 0.604, 0.2323, 0.7347], ["O", 0.7847, 0.1559, 0.9629], ["Ti", 0.6303, 0.0867, 0.7901], ["O", 0.4844, 0.0677, 0.7522], ["O", 0.5497, 0.3603, 0.7477], ["Ti", 0.3896, 0.3472, 0.7655], ["O", 0.2083, 0.6751, 0.8507], ["O", 0.5253, 0.5056, 0.963], ["O", 0.541, 0.2468, 0.694], ["Sn", 0.9638, 0.2442, 0.7327], ["O", 0.9942, 0.4964, 0.6444], ["O", 0.0266, 0.0475, 0.6467], ["O", 0.7319, 0.8263, 0.8091], ["Ti", 0.5138, 0.6991, 0.7266], ["Ti", 0.8169, 0.6992, 0.732], ["Sn", 0.6983, 0.6844, 0.938], ["O", 0.089, 0.0382, 0.8978], ["O", 0.9591, 0.4645, 0.8972], ["Ti", 0.491, 0.3391, 0.9317], ["O", 0.3245, 0.6665, 0.6447], ["O", 0.0107, 0.0095, 0.9623], ["O", 0.4769, 0.9984, 0.966], ["Ti", 0.334, 0.8204, 0.9401], ["O", 0.606, 0.8673, 0.7061], ["O", 0.8871, 0.7071, 0.9107], ["Ti", 0.914, 0.2602, 0.8912], ["O", 0.4879, 0.9966, 0.6449], ["O", 0.6699, 0.7316, 0.7536], ["O", 0.1721, 0.3472, 0.6443], ["Ti", 0.388, 0.0721, 0.676], ["O", 0.9937, 0.5014, 0.9627], ["O", 0.7171, 0.5554, 0.8003], ["O", 0.6786, 0.3379, 0.6444], ["O", 0.59, 0.5916, 0.8514], ["Sn", 0.641, 0.4725, 0.6736], ["O", 0.17, 0.3271, 0.9636], ["O", 0.5195, 0.1969, 0.9165], ["O", 0.67, 0.8208, 0.9637], ["Sn", 0.9999, 0.5281, 0.8522], ["O", 0.1593, 0.832, 0.6467], ["Sn", 0.1172, 0.9987, 0.7326], ["O", 0.6515, 0.6052, 0.7061], ["O", 0.8394, 0.0502, 0.8736], ["O", 0.8674, 0.582, 0.7493], ["O", 0.8884, 0.8122, 0.8572], ["O", 0.4343, 0.4037, 0.8047], ["Ti", 0.2174, 0.5062, 0.6764], ["O", 0.1959, 0.7297, 0.9132], ["O", 0.3717, 0.5019, 0.7525], ["O", 0.3309, 0.1836, 0.9629], ["Ti", 0.7902, 0.9142, 0.7748], ["O", 0.6286, 0.8359, 0.6462], ["O", 0.0799, 0.4425, 0.7498], ["Ti", 0.6214, 0.1362, 0.9384], ["O", 0.774, 0.226, 0.716], ["O", 0.7193, 0.2796, 0.7726], ["Sn", 0.306, 0.4123, 0.8401], ["O", 0.3768, 0.7334, 0.7463], ["O", 0.8384, 0.6585, 0.9648], ["Sn", 0.8423, 0.3205, 0.6732], ["O", 0.9876, 0.3316, 0.851], ["O", 0.9534, 0.4992, 0.8083], ["O", 0.1591, 0.3909, 0.802], ["O", 0.2372, 0.1746, 0.7584], ["O", 0.4413, 0.9496, 0.8047], ["O", 0.3936, 0.9251, 0.6936], ["Ti", 0.1401, 0.1955, 0.6775], ["O", 0.1407, 0.6095, 0.6922], ["O", 0.2295, 0.0768, 0.6944], ["O", 0.4167, 0.6365, 0.8134]]}, "structure_after_r2scan": {"lattice_angstrom": [[9.228, 5.328, 0.0], [-9.228, 5.328, 0.0], [0.0, 0.0, 45.001]], "sites_fractional": [["Si", 0.9992, 0.4991, 0.6082], ["Si", 0.1668, 0.8337, 0.6102], ["Si", 0.0049, 0.0088, 0.6115], ["Si", 0.1694, 0.3353, 0.6082], ["Si", 0.3329, 0.666, 0.6088], ["Si", 0.3334, 0.1676, 0.6096], ["Si", 0.5024, 0.5002, 0.6094], ["Si", 0.6623, 0.8338, 0.6104], ["Si", 0.4992, 0.9994, 0.6083], ["Si", 0.668, 0.3343, 0.6081], ["Si", 0.8365, 0.6698, 0.6091], ["Si", 0.831, 0.167, 0.61], ["C", 0.1655, 0.6666, 0.5951], ["C", 0.3318, 0.9997, 0.5954], ["C", 0.1686, 0.1688, 0.5946], ["C", 0.336, 0.5013, 0.5948], ["C", 0.4978, 0.8329, 0.5944], ["C", 0.5003, 0.3329, 0.595], ["C", 0.6681, 0.6686, 0.5958], ["C", 0.8325, 1.0, 0.5967], ["C", 0.6657, 0.1668, 0.5948], ["C", 0.8337, 0.5015, 0.5944], ["C", 0.0014, 0.8375, 0.5963], ["C", 0.9992, 0.3322, 0.5951], ["Si", 0.1668, 0.6671, 0.5533], ["Si", 0.3329, 1.0, 0.5534], ["Si", 0.1673, 0.1671, 0.5532], ["Si", 0.3345, 0.5006, 0.5532], ["Si", 0.4999, 0.8333, 0.5531], ["Si", 0.5, 0.3333, 0.5532], ["Si", 0.6672, 0.6675, 0.5536], ["Si", 0.8336, 0.0001, 0.5541], ["Si", 0.6668, 0.1669, 0.5531], ["Si", 0.8336, 0.5006, 0.5529], ["Si", 0.0005, 0.8347, 0.5539], ["Si", 0.9999, 0.333, 0.5533], ["C", 0.1667, 0.5, 0.5392], ["C", 0.3333, 0.8333, 0.5392], ["C", 0.1667, 1.0, 0.5392], ["C", 0.3333, 0.3333, 0.5392], ["C", 0.5, 0.6667, 0.5392], ["C", 0.5, 0.1667, 0.5392], ["C", 0.6667, 0.5, 0.5392], ["C", 0.8333, 0.8333, 0.5392], ["C", 0.6667, 1.0, 0.5392], ["C", 0.8333, 0.3333, 0.5392], ["C", 0.0, 0.6667, 0.5392], ["C", 0.0, 0.1667, 0.5392], ["Si", 0.1667, 0.5, 0.4971], ["Si", 0.3333, 0.8333, 0.4971], ["Si", 0.1667, 1.0, 0.4971], ["Si", 0.3333, 0.3333, 0.4971], ["Si", 0.5, 0.6667, 0.4971], ["Si", 0.5, 0.1667, 0.4971], ["Si", 0.6667, 0.5, 0.4971], ["Si", 0.8333, 0.8333, 0.4971], ["Si", 0.6667, 1.0, 0.4971], ["Si", 0.8333, 0.3333, 0.4971], ["Si", 0.0, 0.6667, 0.4971], ["Si", 0.0, 0.1667, 0.4971], ["C", 0.1667, 0.6667, 0.4831], ["C", 0.3333, 0.0, 0.4831], ["C", 0.1667, 0.1667, 0.4831], ["C", 0.3333, 0.5, 0.4831], ["C", 0.5, 0.8333, 0.4831], ["C", 0.5, 0.3333, 0.4831], ["C", 0.6667, 0.6667, 0.4831], ["C", 0.8333, 0.0, 0.4831], ["C", 0.6667, 0.1667, 0.4831], ["C", 0.8333, 0.5, 0.4831], ["C", 0.0, 0.8333, 0.4831], ["C", 0.0, 0.3333, 0.4831], ["Si", 0.1667, 0.6667, 0.4411], ["Si", 0.3333, 0.0, 0.4411], ["Si", 0.1667, 0.1667, 0.4411], ["Si", 0.3333, 0.5, 0.4411], ["Si", 0.5, 0.8333, 0.4411], ["Si", 0.5, 0.3333, 0.4411], ["Si", 0.6667, 0.6667, 0.4411], ["Si", 0.8333, 0.0, 0.4411], ["Si", 0.6667, 0.1667, 0.4411], ["Si", 0.8333, 0.5, 0.4411], ["Si", 0.0, 0.8333, 0.4411], ["Si", 0.0, 0.3333, 0.4411], ["C", 1.0, 0.5, 0.4272], ["C", 0.1667, 0.8333, 0.4272], ["C", 0.0, 0.0, 0.4272], ["C", 0.1667, 0.3333, 0.4272], ["C", 0.3333, 0.6667, 0.4272], ["C", 0.3333, 0.1667, 0.4272], ["C", 0.5, 0.5, 0.4272], ["C", 0.6667, 0.8333, 0.4272], ["C", 0.5, 1.0, 0.4272], ["C", 0.6667, 0.3333, 0.4272], ["C", 0.8333, 0.6667, 0.4272], ["C", 0.8333, 0.1667, 0.4272], ["Si", 1.0, 0.5, 0.3852], ["Si", 0.1667, 0.8333, 0.3852], ["Si", 0.0, 0.0, 0.3852], ["Si", 0.1667, 0.3333, 0.3852], ["Si", 0.3333, 0.6667, 0.3852], ["Si", 0.3333, 0.1667, 0.3852], ["Si", 0.5, 0.5, 0.3852], ["Si", 0.6667, 0.8333, 0.3852], ["Si", 0.5, 1.0, 0.3852], ["Si", 0.6667, 0.3333, 0.3852], ["Si", 0.8333, 0.6667, 0.3852], ["Si", 0.8333, 0.1667, 0.3852], ["C", 0.1667, 0.6667, 0.3712], ["C", 0.3333, 0.0, 0.3712], ["C", 0.1667, 0.1667, 0.3712], ["C", 0.3333, 0.5, 0.3712], ["C", 0.5, 0.8333, 0.3712], ["C", 0.5, 0.3333, 0.3712], ["C", 0.6667, 0.6667, 0.3712], ["C", 0.8333, 0.0, 0.3712], ["C", 0.6667, 0.1667, 0.3712], ["C", 0.8333, 0.5, 0.3712], ["C", 0.0, 0.8333, 0.3712], ["C", 0.0, 0.3333, 0.3712], ["H", 0.1667, 0.6667, 0.3474], ["H", 0.3333, 0.0, 0.3474], ["H", 0.1667, 0.1667, 0.3474], ["H", 0.3333, 0.5, 0.3474], ["H", 0.5, 0.8333, 0.3474], ["H", 0.5, 0.3333, 0.3474], ["H", 0.6667, 0.6667, 0.3474], ["H", 0.8333, 0.0, 0.3474], ["H", 0.6667, 0.1667, 0.3474], ["H", 0.8333, 0.5, 0.3474], ["H", 0.0, 0.8333, 0.3474], ["H", 0.0, 0.3333, 0.3474], ["Si", 0.0002, 0.5001, 0.9984], ["Si", 0.1686, 0.8326, 0.9987], ["Si", 0.0034, 0.0027, 0.9981], ["Si", 0.1683, 0.3322, 0.9986], ["Si", 0.3354, 0.6674, 0.9995], ["Si", 0.3333, 0.1687, 0.999], ["Si", 0.5046, 0.5003, 0.9989], ["Si", 0.6694, 0.8313, 0.999], ["Si", 0.4975, 0.0001, 0.0017], ["Si", 0.6642, 0.3293, 0.9988], ["Si", 0.8353, 0.6652, 0.0009], ["Si", 0.8269, 0.1646, 0.9976], ["C", 0.166, 0.6641, 0.0138], ["C", 0.3296, 0.9994, 0.0143], ["C", 0.1659, 0.165, 0.0145], ["C", 0.3348, 0.4996, 0.013], ["C", 0.5014, 0.8327, 0.0139], ["C", 0.4992, 0.3321, 0.0139], ["C", 0.6674, 0.6648, 0.0146], ["C", 0.8333, 0.9997, 0.0128], ["C", 0.6634, 0.1649, 0.0149], ["C", 0.8317, 0.4953, 0.0138], ["C", 0.0013, 0.833, 0.0134], ["C", 0.9969, 0.3304, 0.0124], ["Si", 0.1668, 0.6666, 0.0555], ["Si", 0.3326, 0.0005, 0.0558], ["Si", 0.167, 0.1668, 0.0557], ["Si", 0.3342, 0.5004, 0.0552], ["Si", 0.501, 0.8336, 0.0557], ["Si", 0.5004, 0.3336, 0.0555], ["Si", 0.667, 0.6667, 0.0559], ["Si", 0.8341, 0.0008, 0.055], ["Si", 0.667, 0.1671, 0.056], ["Si", 0.8332, 0.4991, 0.0555], ["Si", 0.0012, 0.8344, 0.0554], ["Si", 0.9997, 0.333, 0.0549], ["C", 0.1667, 0.5, 0.0698], ["C", 0.3333, 0.8333, 0.0698], ["C", 0.1667, 1.0, 0.0698], ["C", 0.3333, 0.3333, 0.0698], ["C", 0.5, 0.6667, 0.0698], ["C", 0.5, 0.1667, 0.0698], ["C", 0.6667, 0.5, 0.0698], ["C", 0.8333, 0.8333, 0.0698], ["C", 0.6667, 1.0, 0.0698], ["C", 0.8333, 0.3333, 0.0698], ["C", 0.0, 0.6667, 0.0698], ["C", 0.0, 0.1667, 0.0698], ["Si", 0.1667, 0.5, 0.1119], ["Si", 0.3333, 0.8333, 0.1119], ["Si", 0.1667, 1.0, 0.1119], ["Si", 0.3333, 0.3333, 0.1119], ["Si", 0.5, 0.6667, 0.1119], ["Si", 0.5, 0.1667, 0.1119], ["Si", 0.6667, 0.5, 0.1119], ["Si", 0.8333, 0.8333, 0.1119], ["Si", 0.6667, 1.0, 0.1119], ["Si", 0.8333, 0.3333, 0.1119], ["Si", 0.0, 0.6667, 0.1119], ["Si", 0.0, 0.1667, 0.1119], ["C", 0.1667, 0.6667, 0.1259], ["C", 0.3333, 0.0, 0.1259], ["C", 0.1667, 0.1667, 0.1259], ["C", 0.3333, 0.5, 0.1259], ["C", 0.5, 0.8333, 0.1259], ["C", 0.5, 0.3333, 0.1259], ["C", 0.6667, 0.6667, 0.1259], ["C", 0.8333, 0.0, 0.1259], ["C", 0.6667, 0.1667, 0.1259], ["C", 0.8333, 0.5, 0.1259], ["C", 0.0, 0.8333, 0.1259], ["C", 0.0, 0.3333, 0.1259], ["Si", 0.1667, 0.6667, 0.1679], ["Si", 0.3333, 0.0, 0.1679], ["Si", 0.1667, 0.1667, 0.1679], ["Si", 0.3333, 0.5, 0.1679], ["Si", 0.5, 0.8333, 0.1679], ["Si", 0.5, 0.3333, 0.1679], ["Si", 0.6667, 0.6667, 0.1679], ["Si", 0.8333, 0.0, 0.1679], ["Si", 0.6667, 0.1667, 0.1679], ["Si", 0.8333, 0.5, 0.1679], ["Si", 0.0, 0.8333, 0.1679], ["Si", 0.0, 0.3333, 0.1679], ["C", 1.0, 0.5, 0.1817], ["C", 0.1667, 0.8333, 0.1817], ["C", 0.0, 0.0, 0.1817], ["C", 0.1667, 0.3333, 0.1817], ["C", 0.3333, 0.6667, 0.1817], ["C", 0.3333, 0.1667, 0.1817], ["C", 0.5, 0.5, 0.1817], ["C", 0.6667, 0.8333, 0.1817], ["C", 0.5, 1.0, 0.1817], ["C", 0.6667, 0.3333, 0.1817], ["C", 0.8333, 0.6667, 0.1817], ["C", 0.8333, 0.1667, 0.1817], ["Si", 1.0, 0.5, 0.2238], ["Si", 0.1667, 0.8333, 0.2238], ["Si", 0.0, 0.0, 0.2238], ["Si", 0.1667, 0.3333, 0.2238], ["Si", 0.3333, 0.6667, 0.2238], ["Si", 0.3333, 0.1667, 0.2238], ["Si", 0.5, 0.5, 0.2238], ["Si", 0.6667, 0.8333, 0.2238], ["Si", 0.5, 1.0, 0.2238], ["Si", 0.6667, 0.3333, 0.2238], ["Si", 0.8333, 0.6667, 0.2238], ["Si", 0.8333, 0.1667, 0.2238], ["C", 0.1667, 0.6667, 0.2378], ["C", 0.3333, 0.0, 0.2378], ["C", 0.1667, 0.1667, 0.2378], ["C", 0.3333, 0.5, 0.2378], ["C", 0.5, 0.8333, 0.2378], ["C", 0.5, 0.3333, 0.2378], ["C", 0.6667, 0.6667, 0.2378], ["C", 0.8333, 0.0, 0.2378], ["C", 0.6667, 0.1667, 0.2378], ["C", 0.8333, 0.5, 0.2378], ["C", 0.0, 0.8333, 0.2378], ["C", 0.0, 0.3333, 0.2378], ["H", 0.1667, 0.6667, 0.2616], ["H", 0.3333, 0.0, 0.2616], ["H", 0.1667, 0.1667, 0.2616], ["H", 0.3333, 0.5, 0.2616], ["H", 0.5, 0.8333, 0.2616], ["H", 0.5, 0.3333, 0.2616], ["H", 0.6667, 0.6667, 0.2616], ["H", 0.8333, 0.0, 0.2616], ["H", 0.6667, 0.1667, 0.2616], ["H", 0.8333, 0.5, 0.2616], ["H", 0.0, 0.8333, 0.2616], ["H", 0.0, 0.3333, 0.2616], ["O", 0.0388, 0.2401, 0.9136], ["Ti", 0.9912, 0.9946, 0.8667], ["O", 0.8166, 0.1663, 0.6458], ["O", 0.5181, 0.9179, 0.9183], ["Ti", 0.3482, 0.8504, 0.765], ["O", 0.0389, 0.096, 0.7109], ["O", 0.6455, 0.3071, 0.963], ["O", 0.2659, 0.3456, 0.6939], ["O", 0.4132, 0.6205, 0.692], ["O", 0.34, 0.3059, 0.9138], ["O", 0.0606, 0.1104, 0.8309], ["Ti", 0.6211, 0.6159, 0.8122], ["O", 0.2067, 0.8669, 0.7499], ["O", 0.6342, 0.5042, 0.9106], ["O", 0.332, 0.1636, 0.6461], ["Ti", 0.7756, 0.6328, 0.8755], ["O", 0.8423, 0.662, 0.646], ["O", 0.7302, 0.1402, 0.9026], ["O", 0.5112, 0.4956, 0.6456], ["Ti", 0.9971, 0.2143, 0.8124], ["O", 0.9875, 0.7857, 0.7047], ["O", 0.6856, 0.7812, 0.9019], ["O", 0.6738, 0.9599, 0.7654], ["Sn", 0.0092, 0.6165, 0.9281], ["O", 0.0254, 0.3285, 0.6894], ["O", 0.2476, 0.69, 0.7915], ["Sn", 0.0324, 0.6721, 0.6746], ["Ti", 0.3857, 0.7584, 0.8287], ["O", 0.532, 0.8526, 0.8572], ["O", 0.9548, 0.1294, 0.7712], ["Ti", 0.4925, 0.8109, 0.6732], ["O", 0.7892, 0.1223, 0.8157], ["Ti", 0.8308, 0.4653, 0.7835], ["Ti", 0.254, 0.5328, 0.7724], ["O", 0.8348, 0.4897, 0.6905], ["Sn", 0.1566, 0.1674, 0.9351], ["O", 0.1798, 0.8231, 0.9628], ["O", 0.9446, 0.8692, 0.7549], ["O", 0.8373, 0.5269, 0.8581], ["Ti", 0.6507, 0.9235, 0.8889], ["O", 0.3408, 0.6808, 0.9633], ["Ti", 0.6147, 0.2129, 0.7347], ["O", 0.7874, 0.1535, 0.9627], ["Ti", 0.6448, 0.0731, 0.7904], ["O", 0.496, 0.0493, 0.7529], ["O", 0.5626, 0.347, 0.7453], ["Ti", 0.4071, 0.335, 0.7646], ["O", 0.2226, 0.6639, 0.8506], ["O", 0.5271, 0.5029, 0.9628], ["O", 0.5585, 0.1991, 0.6941], ["Sn", 0.9863, 0.2339, 0.7306], ["O", 0.9946, 0.4949, 0.6448], ["O", 0.0285, 0.0392, 0.6468], ["O", 0.7511, 0.8166, 0.8091], ["Ti", 0.5287, 0.6855, 0.7262], ["Ti", 0.8318, 0.6884, 0.7321], ["Sn", 0.7007, 0.6782, 0.9381], ["O", 0.1009, 0.0331, 0.8987], ["O", 0.9755, 0.4579, 0.8968], ["Ti", 0.4985, 0.3352, 0.9317], ["O", 0.3291, 0.6592, 0.645], ["O", 0.0136, 0.0081, 0.9623], ["O", 0.4799, 0.9976, 0.9657], ["Ti", 0.3429, 0.8205, 0.9399], ["O", 0.6154, 0.8525, 0.7057], ["O", 0.8978, 0.6994, 0.9111], ["Ti", 0.9215, 0.2505, 0.8904], ["O", 0.4934, 0.9914, 0.6445], ["O", 0.684, 0.7184, 0.7545], ["O", 0.1809, 0.341, 0.6441], ["Ti", 0.401, 0.0477, 0.6756], ["O", 0.9954, 0.4986, 0.9624], ["O", 0.7378, 0.5446, 0.8003], ["O", 0.6765, 0.3411, 0.645], ["O", 0.6094, 0.5823, 0.8504], ["Sn", 0.6697, 0.5045, 0.6695], ["O", 0.173, 0.3239, 0.9636], ["O", 0.5223, 0.19, 0.9161], ["O", 0.6716, 0.8163, 0.9634], ["Sn", 0.0158, 0.5169, 0.8514], ["O", 0.1671, 0.8306, 0.6467], ["Sn", 0.1311, 0.9893, 0.7326], ["O", 0.6635, 0.6043, 0.7059], ["O", 0.85, 0.0412, 0.8741], ["O", 0.8818, 0.5698, 0.749], ["O", 0.9031, 0.8068, 0.8579], ["O", 0.455, 0.3946, 0.8037], ["Ti", 0.2212, 0.4892, 0.6766], ["O", 0.2084, 0.7306, 0.9122], ["O", 0.3885, 0.4886, 0.7519], ["O", 0.3328, 0.1795, 0.9629], ["Ti", 0.8062, 0.9048, 0.7745], ["O", 0.6344, 0.8261, 0.6459], ["O", 0.0997, 0.4292, 0.7497], ["Ti", 0.6264, 0.1295, 0.9372], ["O", 0.7905, 0.218, 0.7181], ["O", 0.7263, 0.2658, 0.774], ["Sn", 0.3294, 0.403, 0.8393], ["O", 0.3937, 0.7209, 0.747], ["O", 0.8383, 0.6581, 0.9651], ["Sn", 0.8377, 0.3116, 0.675], ["O", 0.9999, 0.3198, 0.8507], ["O", 0.9695, 0.4842, 0.8079], ["O", 0.1788, 0.3802, 0.8023], ["O", 0.2515, 0.1623, 0.7587], ["O", 0.4564, 0.9339, 0.8046], ["O", 0.392, 0.895, 0.6932], ["Ti", 0.1764, 0.1777, 0.6739], ["O", 0.158, 0.6064, 0.6928], ["O", 0.2496, 0.0627, 0.6953], ["O", 0.4335, 0.6247, 0.8136]]}, "definitions": "The barrier for holes is the channel's valence edge less the insulator's, and that for electrons is the insulator's conduction edge less the channel's. By our own rule, the glass's valence edge passes over one filled level for every 20 anions, which in oxides usually puts it 0.2 to 0.7 eV under the highest, and with nitrogen can put it further. Its conduction edge passes over up to as many empty levels that are spread over fewer than ten atoms.", "run_times": ["r²SCAN and HSE06 on the channel's crystal (8 atoms): 8 s on 16 vCPUs (Intel Xeon).", "melt, quench and vibrations of the glass with PET-MAD, 6 runs (108 atoms): 1,646 to 2,138 s each on 4 vCPUs (AMD EPYC).", "r²SCAN relaxation of the glass in the DFT code, 6 runs (108 atoms): 131 to 361 s each on 16 vCPUs (AMD EPYC).", "levels of the glass in the DFT code, once with HSE06 and twice with dielectric-dependent PBE0, 6 runs (108 atoms): 408 to 1,243 s each on 16 vCPUs (AMD EPYC, Intel Xeon).", "melt and quench of the insulator on the channel with PET-MAD, 10 runs (279 atoms): 674 to 2,128 s each on 16 vCPUs (AMD EPYC, Intel Xeon).", "r²SCAN relaxation of the stack in the DFT code, 10 runs (375 atoms): 202 to 1,259 s each on 16 vCPUs (AMD EPYC, Intel Xeon)."]}